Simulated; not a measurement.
{"formula": "PbF2", "space_group": "Fm-3m", "property": "Seebeck coefficient against doping and temperature", "of": {"carriers": "electrons"}, "method": {"name": "Boltzmann equation at a constant relaxation time, on HSE06's bands with spin–orbit coupling, as our own script fitted them to its levels and r²SCAN's", "program": "The DFT code and BoltzTraP2 26.3.1", "known_error": "In our only tests with gaps over 1 eV in r²SCAN, on three oxides and TiCoSb, whose gaps reach 2.2 eV, it fell short of all 14 measured coefficients, typically by a third."}, "notes": ["BoltzTraP2 interpolated the bands from 152 k-points that symmetry leaves distinct, and misses further points near the edges by about 1 meV.", "Each mass is that of one parabolic band with as many electrons and the same conductivity or Seebeck coefficient.", "While one sign of carrier conducts, the coefficient depends on how the relaxation time changes with energy, and not on its length. The second set of values has scattering in proportion to the density of states, which in doped crystals missed measurements by more, nearly always falling short, and sometimes had the wrong sign.", "Doping only moves the Fermi level in the static crystal's bands, which is crude at 10²¹ per cm³. Phonon drag and polarons are left out, and whether the crystal can be so doped or so heated isn't calculated.", "The remaining notes are on the crystal's structure and ground state.", "Without spin–orbit coupling, the gap in r²SCAN of a halide of Tl or Pb is typically about 10% too narrow.", "With spin–orbit coupling a gap in r²SCAN is usually too narrow, so it needn't be nearer the real one than the gap without."], "caution": "Some of these results are doubtful; see the notes after them.", "values": {"net_doping_per_cm3": [1e+18, 1e+19, 1e+20, 1e+21], "seebeck_coefficient_microvolt_per_K": {"300 K": [-587, -389, -199, -59], "600 K": [-674, -476, -280, -109], "900 K": [-726, -528, -331, -149]}, "seebeck_coefficient_with_scattering_by_density_of_states_microvolt_per_K": {"300 K": [-540, -343, -159, -36], "600 K": [-627, -429, -235, -71], "900 K": [-675, -477, -280, -100]}, "conductivity_over_relaxation_time_1e18_per_ohm_m_s": {"300 K": [0.035, 0.35, 3.5, 32], "600 K": [0.033, 0.33, 3.3, 31], "900 K": [0.032, 0.32, 3.1, 29]}, "fermi_level_above_the_conduction_band_bottom_eV": {"300 K": [-0.11, -0.05, 0.02, 0.17], "600 K": [-0.28, -0.16, -0.03, 0.15], "900 K": [-0.47, -0.29, -0.1, 0.13]}, "conductivity_mass_in_electron_masses": {"300 K": [0.81, 0.81, 0.81, 0.88], "600 K": [0.84, 0.84, 0.85, 0.91], "900 K": [0.89, 0.89, 0.9, 0.96]}, "seebeck_mass_in_electron_masses": {"300 K": [2.1, 2.1, 2.0, 2.0], "600 K": [2.0, 2.0, 2.0, 2.0], "900 K": [2.0, 2.0, 2.0, 2.0]}, "highest_power_factor_over_relaxation_time_1e10_W_per_m_K2_s": {"300 K": 15, "600 K": 39, "900 K": 65}, "doping_at_that_power_factor_per_cm3": {"300 K": 2e+20, "600 K": 6e+20, "900 K": 1e+21}, "seebeck_coefficient_at_that_power_factor_microvolt_per_K": {"300 K": -137, "600 K": -144, "900 K": -149}, "gap_of_these_bands_eV": 5.34}, "structure": {"cell": {"a": 5.921}, "sites": [["Pb", "4a", 0, 0, 0], ["F", "8c", 0.25, 0.25, 0.25]], "relaxed_in": "r²SCAN", "starting_structure": "a measured one from the Crystallography Open Database"}, "ground_state": {"method": "r²SCAN", "program": "dft", "energy_above_hull_meV_per_atom": 0, "magnetic_order": "none"}, "notes_on_the_results": {"notes": ["The bands are r²SCAN's, corrected by a fit to HSE06's own levels at 58 k-points. Near the edges the fit misses a point that is left out of it by about 1 meV, on average.", "The bands have a gap of 5.34 eV, against a gap of 4.53 eV in r²SCAN with spin–orbit coupling.", "Within 0.3 eV of their bottom, the conduction bands have minima at X (3 valleys). Valleys with a barrier of under 15 meV between them count as one.", "The highest power factor is sought among the dopings of 10¹⁷ to 10²¹ per cm³ that give the coefficient the carriers' own sign, and leave the Fermi level within 0.5 eV of the gap. At 900 K it is still rising at one of those limits."]}, "run_times": {"this_property": ["r²SCAN+SOC single point with band energies, 5 runs (3 atoms, 6×6×6 k-mesh): from 6 s (bands at 4 k-points) to 25 s (bands at 19 k-points) on 4 vCPUs (Intel Xeon), summing to 63 s.", "Gaussian-process model of a hybrid's correction to the bands, 3 runs: 1 s each on 4 vCPUs (AMD EPYC), summing to 3 s.", "HSE06+SOC single point with band energies, 2 runs (3 atoms, 5×5×5 k-mesh, light settings): 11 s (bands at 20 k-points) and 27 s (bands at 28 k-points) on 16 vCPUs.", "BoltzTraP2, band interpolation and Boltzmann transport (3 atoms, 2 bands, 152 irreducible k-points): 6 s on 4 vCPUs (AMD EPYC).", "BoltzTraP2, band interpolation and search for valleys (3 atoms, 2 bands, 152 irreducible k-points): 4 s on 4 vCPUs (AMD EPYC).", "Together these used 15 vCPU-minutes."]}}